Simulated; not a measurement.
{"formula": "Ca(OH)2", "space_group": "P-3m1", "property": "relaxed structure and ground state", "method": {"name": "rVV10", "program": "VASP 6.6.1", "in_general": "The crystal is relaxed with density functional theory in VASP, a plane-wave PAW code, using rVV10, a nonlocal van der Waals functional, with spin. DFT starts from a learned potential's guess (PET-MAD or PET-OMat) where that lies near the starting structure, and from the starting structure too where the guess goes far. A few collinear magnetic orders are tried wherever a moment survives, and the relaxation keeps the starting symmetry unless such an order lowers it. All this is at 0 K, for perfectly ordered crystals, without zero-point energy, spin–orbit coupling or a Hubbard U. VASP gives the energies, forces and stresses, and our own optimiser moves the atoms and the cell, with the stress corrected for the finite cutoff."}, "values": {"volume_Å3_per_atom": 10.76, "density_g_per_cm3": 2.29, "formation_energy_eV_per_atom": -2.011, "band_gap_eV": 4.01, "least_direct_gap_eV": 4.01, "magnetic_order": "none"}, "structure": {"cell": {"a": 3.597, "c": 4.8}, "sites": [["Ca", "1a", 0, 0, 0], ["O", "2d", "1/3", "2/3", 0.2399], ["H", "2d", "1/3", "2/3", 0.4425]], "relaxed_in": "rVV10", "starting_structure": "a measured one from the Crystallography Open Database", "before_relaxation": {"space_group": "P-3m1", "cell": {"a": 3.589, "c": 4.911}, "sites": [["Ca", "1a", 0, 0, 0], ["O", "2d", "1/3", "2/3", 0.2341], ["H", "2d", "1/3", "2/3", 0.4285]]}}, "measured": ["Measured at an unlisted temperature: a = 3.589 Å and c = 4.911 Å (Acta Crystallographica B 49, 812, 1993; COD 1001769). The relaxed volume is 1.8% smaller. In the measured cell, the relaxed fractional coordinates put every atom within 0.07 Å of its measured place."], "notes_on_the_results": {"notes": ["Relaxed Ca(OH)₂: space group P-3m1, 5 atoms in the primitive cell, 10.76 Å³ per atom, 2.29 g/cm³", "Neighbours: Ca has 6 O at 2.37 Å [CaO₆ octahedron, angles 82 to 98°]. O has 1 H at 0.97 Å and 3 Ca at 2.37 Å. H has 1 O at 0.97 Å, and faces 3 O at 2.58 Å (O–H···O 126°). The shortest Ca–Ca distance is 3.60 Å.", "The strongest bonds, judged by their lengths, form layers, and the shortest contact between those is H–H at 2.15 Å. Between atoms other than H it is O–O at 3.25 Å.", "Formation energy: −2.011 eV per atom, from fcc Ca (space group Fm-3m), O₂ molecules and H₂ molecules.", "Magnetism: no moments survive from a start with parallel spins.", "Band gap (rVV10): 4.01 eV, direct, at Γ."]}, "run_times": {"this_calculation": ["VASP, rVV10 single point (5 atoms, 100 k-points, spin-polarised, light settings): 26 s on 16 vCPUs (AMD EPYC).", "The learned potential PET-OMat, finite-difference Hessian to precondition DFT's relaxation, 2 runs (5 atoms): 10 s each on 4 vCPUs (Intel Xeon).", "VASP, rVV10 relaxation, 2 runs (5 atoms): 36 s (100 k-points, 4 steps) and 42 s (525 k-points, 3 steps) on 16 vCPUs (Intel Xeon).", "VASP, rVV10 single point with band energies (5 atoms, 240 k-points, bands at 120 k-points): 23 s on 16 vCPUs (AMD EPYC).", "Together these used 35 vCPU-minutes."]}}